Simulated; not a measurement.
{"formula": "V8WMo4", "space_group": "Cm", "property": "electric field gradients and quadrupole couplings", "method": {"name": "r²SCAN", "program": "dft", "known_error": "In our tests on 74 crystals, 83 quadrupole couplings of various elements lay typically 10% from the measured ones, and within 25% four times in five, though small ones can be far off."}, "notes": ["The gradients are for atoms at rest. Vzz is the tensor's principal value of largest size. A coupling is the size of eQVzz/h, for the isotope's tabulated quadrupole moment Q (Stone, IAEA, INDC(NDS)-0833, 2021). A site's number counts its element's sites in the structure's order.", "Spin–orbit coupling is left out, which can move the gradients at and beside W. In our tests it moved some heavy elements' by next to nothing, and Bi's in Bi₂Se₃ by over half.", "We haven't compared a gradient at W with measurement, so the known error doesn't cover it."], "caution": "Some of these results are doubtful; see the notes after them.", "values": {"sites": {"V1": {"Vzz_1e21_V_per_m2": -0.43, "asymmetry": 0.93, "Vzz_axis": "at 17° to its shortest bond (to V)", "isotope": "51V", "quadrupole_coupling_size_MHz": 0.543, "highest_NQR_line_MHz": 0.105}, "V2": {"Vzz_1e21_V_per_m2": 0.99, "asymmetry": 0.73, "Vzz_axis": "towards a neighbouring V", "isotope": "51V", "quadrupole_coupling_size_MHz": 1.25, "highest_NQR_line_MHz": 0.253}, "V3": {"Vzz_1e21_V_per_m2": -0.79, "asymmetry": 0.3, "Vzz_axis": "at 53° to its shortest bond (to Mo)", "isotope": "51V", "quadrupole_coupling_size_MHz": 0.991, "highest_NQR_line_MHz": 0.21}, "V4": {"Vzz_1e21_V_per_m2": 0.61, "asymmetry": 0.97, "isotope": "51V", "quadrupole_coupling_size_MHz": 0.761, "highest_NQR_line_MHz": 0.147}, "V5": {"Vzz_1e21_V_per_m2": 0.73, "asymmetry": 0.2, "Vzz_axis": "at 62° to its shortest bond (to Mo)", "isotope": "51V", "quadrupole_coupling_size_MHz": 0.919, "highest_NQR_line_MHz": 0.196}, "V6": {"Vzz_1e21_V_per_m2": 0.83, "asymmetry": 0.88, "Vzz_axis": "towards a neighbouring V", "isotope": "51V", "quadrupole_coupling_size_MHz": 1.04, "highest_NQR_line_MHz": 0.205}, "V7": {"Vzz_1e21_V_per_m2": 1.74, "asymmetry": 0.48, "Vzz_axis": "towards a neighbouring V", "isotope": "51V", "quadrupole_coupling_size_MHz": 2.18, "highest_NQR_line_MHz": 0.457}, "V8": {"Vzz_1e21_V_per_m2": 0.22, "asymmetry": 0.6, "Vzz_axis": "along c (towards a neighbouring V)", "isotope": "51V", "quadrupole_coupling_size_MHz": 0.273, "highest_NQR_line_MHz": 0.056}, "W": {"Vzz_1e21_V_per_m2": -2.53, "asymmetry": 0.55}, "Mo1": {"Vzz_1e21_V_per_m2": -1.2, "asymmetry": 0.71, "isotope": "95Mo", "quadrupole_coupling_size_MHz": 0.639, "highest_NQR_line_MHz": 0.177}, "Mo2": {"Vzz_1e21_V_per_m2": 1.91, "asymmetry": 0.07, "isotope": "95Mo", "quadrupole_coupling_size_MHz": 1.02, "highest_NQR_line_MHz": 0.304}, "Mo3": {"Vzz_1e21_V_per_m2": 2.52, "asymmetry": 0.55, "isotope": "95Mo", "quadrupole_coupling_size_MHz": 1.34, "highest_NQR_line_MHz": 0.383}, "Mo4": {"Vzz_1e21_V_per_m2": -0.66, "asymmetry": 0.97, "isotope": "95Mo", "quadrupole_coupling_size_MHz": 0.352, "highest_NQR_line_MHz": 0.094}}}, "structure": {"cell": {"a": 32.282, "b": 4.36, "c": 2.637, "beta": 94.17}, "sites": [["V", "2a", 0, 0, 0], ["V", "2a", 0.0736, 0, 0.4167], ["V", "2a", 0.2302, 0, 0.1282], ["V", "2a", 0.3819, 0, 0.9041], ["V", "2a", 0.5358, 0, 0.6695], ["V", "2a", 0.6932, 0, 0.6155], ["V", "2a", 0.7687, 0, 0.8236], ["V", "2a", 0.8438, 0, 0.222], ["W", "2a", 0.9207, 0, 0.6011], ["Mo", "2a", 0.154, 0, 0.2963], ["Mo", "2a", 0.3063, 0, 0.5266], ["Mo", "2a", 0.4609, 0, 0.3043], ["Mo", "2a", 0.6129, 0, 0.9712]], "relaxed_in": "r²SCAN", "starting_structure": "a calculated one from the Alexandria database"}, "ground_state": {"method": "r²SCAN", "program": "dft", "energy_above_hull_meV_per_atom": 76, "magnetic_order": "none"}, "notes_on_the_results": {"notes": ["At V1, a coarser mesh of k-points changes the gradient by 6%.", "At V4, a coarser mesh of k-points changes the gradient by 7%.", "At V8, a coarser mesh of k-points changes the gradient by 12%.", "By Löwdin's projections, V2's d orbitals hold 3.94 electrons, and dxy + dx²−y² − (dxz + dyz)/2 − dz² is −0.02, with z along the axis of Vzz; V6's d orbitals hold 3.94 electrons, and dxy + dx²−y² − (dxz + dyz)/2 − dz² is −0.04, with z along the axis of Vzz; V7's d orbitals hold 3.99 electrons, and dxy + dx²−y² − (dxz + dyz)/2 − dz² is −0.08, with z along the axis of Vzz. These counts move charge from anions to cations, so they compare only between sites with like neighbours, and to about 0.03 electron. A positive imbalance makes Vzz more positive, but uneven p orbitals, which aren't counted, often outweigh it.", "At W, Mo1, Mo2, Mo3 and Mo4, a coarser mesh of k-points may change the gradient by up to a quarter, or by 0.04 × 10²¹ V/m² where it is small.", "Where the asymmetry is near 1, Vzz's sign and axis say little."]}, "run_times": {"this_property": ["r²SCAN single point with electric field gradients, 2 runs (13 atoms): 29 s (480 k-points) and 52 s (1,040 k-points) on 16 vCPUs (AMD EPYC).", "r²SCAN single point (13 atoms, 480 k-points): 84 s on 16 vCPUs (Intel Xeon).", "Together these used 44 vCPU-minutes."]}}